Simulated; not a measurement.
{"formula": "KP15", "space_group": "P-1", "property": "orbital make-up of the electronic states", "method": {"name": "r²SCAN+rVV10, with Löwdin's projections of the states", "program": "our DFT code", "known_error": "In our tests on 61 crystals, our DFT code and VASP agreed within 0.05 eV on a centre and 1 point on a share nine times in ten, but another choice of orbitals often changes a share by 10 to 60% of itself, and typically moves a centre by 0.1 eV, or by 0.3 for an early metal's d and 0.7 for a metal's p."}, "notes": ["Our DFT code projects the states on free atoms' orbitals, made orthogonal by Löwdin's method, and our own script averages over energy, so counts and shares are approximate.", "A shell's centre is the mean energy of the middle 80% of its filled states, over all its element's atoms, and its marks are the means around their 10% and 90% points. Its count includes its share of the bonds, so a formally empty shell has one too.", "Energies are from the valence-band top, and states are counted down to −17 eV. A shell may have gaps between its marks, so its centre is a mean and needn't be a level. Weight in a distant band can pull a mark far out, and the centre too.", "The shares of the highest filled and the lowest empty state are means over any states that are degenerate with them. Those within 0.3 eV can differ, since a flatter band nearby can outweigh that state.", "The rest of the states lies in shells that aren't named, such as most elements' outer s, or in no orbital, as between the atoms. Most metals' empty p shells aren't projected on, so their neighbours' counts and shares take in part of that weight.", "The remaining notes are on the crystal's structure and ground state.", "The gap in r²SCAN+rVV10 is typically 20 to 30% too narrow, by our tests."], "values": {"filled_shells": {"K 3p": {"electrons_per_atom": 6.0, "centre_eV": -13.68, "lower_mark_eV": -13.8, "upper_mark_eV": -13.6}, "P 3p": {"electrons_per_atom": 3.4, "centre_eV": -3.83, "lower_mark_eV": -10.0, "upper_mark_eV": -0.9}}, "shares_within_0.3_eV_of_the_valence_band_top_percent": {"P 3p": 94, "the rest": 6}, "shares_within_0.3_eV_of_the_conduction_band_bottom_percent": {"P 3p": 74, "the rest": 26}, "shares_of_the_highest_filled_state_percent": {"P 3p": 95, "the rest": 5}, "shares_of_the_lowest_empty_state_percent": {"P 3p": 75, "the rest": 25}}, "structure": {"cell": {"a": 7.182, "b": 9.184, "c": 11.956, "alpha": 89.48, "beta": 78.31, "gamma": 71.67}, "sites": [["K", "2i", 0.216, 0.2902, 0.4974], ["P", "2i", 0.0113, 0.1569, 0.0899], ["P", "2i", 0.021, 0.0688, 0.6765], ["P", "2i", 0.0281, 0.6052, 0.8499], ["P", "2i", 0.1078, 0.7337, 0.1978], ["P", "2i", 0.1156, 0.5998, 0.6663], ["P", "2i", 0.2106, 0.9141, 0.778], ["P", "2i", 0.2489, 0.0053, 0.3169], ["P", "2i", 0.2854, 0.6208, 0.3227], ["P", "2i", 0.3044, 0.0405, 0.1299], ["P", "2i", 0.3131, 0.5155, 0.9113], ["P", "2i", 0.3361, 0.8091, 0.0646], ["P", "2i", 0.3432, 0.7069, 0.6578], ["P", "2i", 0.386, 0.2695, 0.8702], ["P", "2i", 0.4681, 0.4094, 0.2199], ["P", "2i", 0.483, 0.7685, 0.3167]], "relaxed_in": "r²SCAN+rVV10", "starting_structure": "a calculated one from the Materials Project"}, "ground_state": {"method": "r²SCAN+rVV10", "program": "our DFT code", "energy_above_hull_meV_per_atom": 0, "magnetic_order": "none"}, "notes_on_the_results": {"notes": ["The highest energy at which K 3p holds most of the states is −13.58 eV, with no empty range between that and the next filled states."]}, "run_times": {"this_property": ["Our DFT code, r²SCAN+rVV10 single point with density of states (32 atoms, 36 k-points, 315-point k-mesh for the density of states): 2.1 min on 16 vCPUs (Intel Xeon)."]}}